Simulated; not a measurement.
{"formula": "PbGe2O6", "space_group": "P-31m", "property": "spin–orbit splittings at the band edges", "method": {"name": "r²SCAN with spin–orbit coupling", "program": "dft", "known_error": "In our tests on 11 semiconductors with no atom heavier than tellurium, r²SCAN's split-off energies were typically 5% under the measured ones (in Carrier and Wei, arXiv:cond-mat/0403409), while its gaps are usually too narrow, and its spin splittings have had only one test against measurement (Sakano et al., arXiv:1205.3005)."}, "notes": ["The bands, and so the gap, were made self-consistent with spin–orbit coupling, with no atom moved.", "The crystal has an inversion, which with time reversal keeps every level twofold, so no band's spins are split."], "values": {"r²SCAN_gap_without_the_coupling_eV": 0.6, "r²SCAN_gap_with_the_coupling_eV": 0.63, "valence_top_at": "M", "conduction_bottom_at": "Γ", "valence_spin_splitting_meV": 0, "valence_spin_splitting_coefficient_α_eV_Å": 0, "conduction_spin_splitting_meV": 0, "conduction_spin_splitting_coefficient_α_eV_Å": 0}, "structure": {"cell": {"a": 4.949, "c": 4.579}, "sites": [["Pb", "1a", 0, 0, 0], ["Ge", "2d", "1/3", "2/3", 0.5], ["O", "6k", 0.3644, 0, 0.2757]], "relaxed_in": "r²SCAN", "starting_structure": "a calculated one, made by putting other elements into a structure from the Materials Project or the Crystallography Open Database and relaxing it with the learned potential PET-OMat"}, "ground_state": {"method": "r²SCAN", "program": "dft", "energy_above_hull_meV_per_atom": 5, "magnetic_order": "none"}, "notes_on_the_results": {"notes": ["Without the coupling, neither edge is a threefold level that lies clear of the other bands, so no split-off energy is given.", "The remaining notes are on the crystal's structure and ground state.", "At its size, the gap in r²SCAN is typically 20 to 40% too narrow, by our tests, and can be under half the real one."]}, "run_times": {"this_property": ["r²SCAN+SOC single point with band energies (9 atoms, 150 k-points, with a search for the band edges over many further k-points): 11 s on 16 vCPUs (Intel Xeon)."]}}